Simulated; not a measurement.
{"formula": "FeTaMoO6", "space_group": "P4_2nm", "property": "infrared spectrum", "method": {"name": "r²SCAN+U (U = 2.5 eV on Fe and 2.7 eV on Mo), from the harmonic vibrations at Γ and the Born charges, with those charges from Berry phases, and with the electronic permittivity in HSE06", "program": "dft", "known_error": "In our tests of r²SCAN on 200 measured infrared and Raman lines of 41 crystals, half of the frequencies were within 1.6% and nine in ten within 7%, soft ones worst, but no intensity was compared with a measurement; none of those tests was on a magnet."}, "notes": ["In our tests HSE06's electronic permittivity was 5% below the measured one in MnO, and 7 to 25% below PBEsol+U's in four oxides.", "By symmetry, the optical modes are 3B1 + 9B2, seen in Raman spectra alone; 8A1 + 14E, seen in both Raman and infrared spectra; and 3A2, seen in neither.", "Only a few kinds of bond are examined in naming a mode's motion, so it may also stretch others.", "The lines are at their harmonic, transverse frequencies. Stability away from Γ wasn't calculated. Intensities are areas, averaged over directions and for a mole of the formula as it's written. A relative one has the largest as 100, and is null where symmetry forbids the line. Brackets give the direction of the field that is absorbed. Only the main shares of the kinetic energy are given.", "The values leave out spin–orbit coupling.", "The remaining notes are on the crystal's structure and ground state.", "The gap in r²SCAN+U may be too narrow, but a U on Mo or W can also open a gap in a crystal that is really a metal.", "r²SCAN+U can choose the wrong magnetic order, or give one to a crystal that really has none."], "structure": {"cell": {"a": 4.676, "c": 9.383}, "sites": [["Fe", "2a", 0, 0, 0], ["Ta", "2a", 0, 0, 0.3367], ["Mo", "2a", 0, 0, 0.6649], ["O", "4c", 0.1923, 0.1923, 0.4973], ["O", "4c", 0.2058, 0.2058, 0.8214], ["O", "4c", 0.2139, 0.2139, 0.1789]], "relaxed_in": "r²SCAN+U (U = 2.5 eV on Fe and 2.7 eV on Mo)", "starting_structure": "a calculated one from the Alexandria database"}, "values": {"infrared_active_lines": 22, "strongest_line_cm-1": 504, "its_intensity_km_per_mol": 5010, "total_intensity_km_per_mol": 16012, "highest_polar_longitudinal_frequency_cm-1": 851, "lines": [{"frequency_cm-1": 50, "symmetry": "E (⊥ c)", "relative_intensity": 5, "raman_active": true, "kinetic_energy": "Ta 74%, Mo 20%"}, {"frequency_cm-1": 118, "symmetry": "B2", "relative_intensity": null, "raman_active": true, "kinetic_energy": "Ta 57%, Mo 18%, Fe 18%"}, {"frequency_cm-1": 136, "symmetry": "B1", "relative_intensity": null, "raman_active": true, "kinetic_energy": "O 100%"}, {"frequency_cm-1": 137, "symmetry": "E (⊥ c)", "relative_intensity": 1, "raman_active": true, "kinetic_energy": "Fe 59%, Mo 26%"}, {"frequency_cm-1": 162, "symmetry": "E (⊥ c)", "relative_intensity": 23, "raman_active": true, "kinetic_energy": "O 64%, Ta 16%"}, {"frequency_cm-1": 195, "symmetry": "A2", "relative_intensity": null, "raman_active": false, "kinetic_energy": "O 100%"}, {"frequency_cm-1": 195, "symmetry": "E (⊥ c)", "relative_intensity": 47, "raman_active": true, "kinetic_energy": "O 60%, Fe 28%"}, {"frequency_cm-1": 197, "symmetry": "B2", "relative_intensity": null, "raman_active": true, "kinetic_energy": "Fe 39%, Ta 32%"}, {"frequency_cm-1": 204, "symmetry": "A1 (∥ c)", "relative_intensity": 7, "raman_active": true, "kinetic_energy": "Ta 47%, Fe 38%"}, {"frequency_cm-1": 222, "symmetry": "E (⊥ c)", "relative_intensity": 13, "raman_active": true, "kinetic_energy": "Fe 41%, O 28%, Ta 27%"}, {"frequency_cm-1": 237, "symmetry": "A2", "relative_intensity": null, "raman_active": false, "kinetic_energy": "O 100%"}, {"frequency_cm-1": 245, "symmetry": "A1 (∥ c)", "relative_intensity": 21, "raman_active": true, "kinetic_energy": "Fe 48%, O 31%"}, {"frequency_cm-1": 251, "symmetry": "B2", "relative_intensity": null, "raman_active": true, "kinetic_energy": "Mo 44%, Fe 40%, O 16%"}, {"frequency_cm-1": 269, "symmetry": "E (⊥ c)", "relative_intensity": 2, "raman_active": true, "kinetic_energy": "Mo 44%, Fe 22%, O 21%"}, {"frequency_cm-1": 290, "symmetry": "E (⊥ c)", "relative_intensity": 11, "raman_active": true, "kinetic_energy": "O 51%, Mo 26%"}, {"frequency_cm-1": 299, "symmetry": "E (⊥ c)", "relative_intensity": 6, "raman_active": true, "kinetic_energy": "O 72%, Mo 17%"}, {"frequency_cm-1": 306, "symmetry": "A1 (∥ c)", "relative_intensity": 46, "raman_active": true, "kinetic_energy": "Mo 53%, O 47%"}, {"frequency_cm-1": 312, "symmetry": "B1", "relative_intensity": null, "raman_active": true, "kinetic_energy": "O 100%"}, {"frequency_cm-1": 390, "symmetry": "E (⊥ c)", "relative_intensity": 0, "raman_active": true, "kinetic_energy": "O 93%"}, {"frequency_cm-1": 402, "symmetry": "B1", "relative_intensity": null, "raman_active": true, "kinetic_energy": "O 100%"}, {"frequency_cm-1": 410, "symmetry": "B2", "relative_intensity": null, "raman_active": true, "kinetic_energy": "O 96%"}, {"frequency_cm-1": 412, "symmetry": "E (⊥ c)", "relative_intensity": 0, "raman_active": true, "kinetic_energy": "O 88%"}, {"frequency_cm-1": 424, "symmetry": "A2", "relative_intensity": null, "raman_active": false, "kinetic_energy": "O 100%"}, {"frequency_cm-1": 432, "symmetry": "A1 (∥ c)", "relative_intensity": 2, "raman_active": true, "kinetic_energy": "O 92%"}, {"frequency_cm-1": 445, "symmetry": "E (⊥ c)", "relative_intensity": 0, "raman_active": true, "kinetic_energy": "O 97%", "motion": "stretches Mo–O and Ta–O"}, {"frequency_cm-1": 481, "symmetry": "B2", "relative_intensity": null, "raman_active": true, "kinetic_energy": "O 88%"}, {"frequency_cm-1": 504, "symmetry": "E (⊥ c)", "relative_intensity": 100, "raman_active": true, "kinetic_energy": "O 95%", "motion": "stretches Mo–O"}, {"frequency_cm-1": 516, "symmetry": "A1 (∥ c)", "relative_intensity": 10, "raman_active": true, "kinetic_energy": "O 100%", "motion": "stretches Mo–O"}, {"frequency_cm-1": 561, "symmetry": "E (⊥ c)", "relative_intensity": 20, "raman_active": true, "kinetic_energy": "O 99%", "motion": "stretches Mo–O and Ta–O"}, {"frequency_cm-1": 593, "symmetry": "E (⊥ c)", "relative_intensity": 0, "raman_active": true, "kinetic_energy": "O 93%", "motion": "stretches Ta–O"}, {"frequency_cm-1": 596, "symmetry": "B2", "relative_intensity": null, "raman_active": true, "kinetic_energy": "O 98%", "motion": "stretches Ta–O and Mo–O"}, {"frequency_cm-1": 616, "symmetry": "A1 (∥ c)", "relative_intensity": 0, "raman_active": true, "kinetic_energy": "O 99%", "motion": "stretches Ta–O and Mo–O"}, {"frequency_cm-1": 644, "symmetry": "B2", "relative_intensity": null, "raman_active": true, "kinetic_energy": "O 89%", "motion": "stretches Mo–O"}, {"frequency_cm-1": 666, "symmetry": "A1 (∥ c)", "relative_intensity": 2, "raman_active": true, "kinetic_energy": "O 99%", "motion": "stretches Ta–O"}, {"frequency_cm-1": 694, "symmetry": "B2", "relative_intensity": null, "raman_active": true, "kinetic_energy": "O 93%", "motion": "stretches Ta–O"}, {"frequency_cm-1": 840, "symmetry": "A1 (∥ c)", "relative_intensity": 2, "raman_active": true, "kinetic_energy": "O 100%", "motion": "stretches Ta–O and Mo–O"}, {"frequency_cm-1": 862, "symmetry": "B2", "relative_intensity": null, "raman_active": true, "kinetic_energy": "O 98%", "motion": "stretches Ta–O and Mo–O"}]}, "ground_state": {"method": "r²SCAN+U", "program": "dft", "energy_above_hull_meV_per_atom": 51, "magnetic_order": "antiferromagnetic"}, "notes_on_the_results": {"notes": ["The Born charges, as means over directions and each element's atoms, are 2.58 for Fe, 7.79 for Ta, 7.40 for Mo and −2.96 for O. A line's dipole needn't follow from the mean Born charges, since their principal values run from 5.90 to 9.11 for Mo and from −6.08 to −1.29 for O."]}, "run_times": {"this_property": ["r²SCAN+U finite-difference Γ-point phonons with their ground state (36 atoms, 75 k-points, spin-polarised): 46 min on 16 vCPUs (AMD EPYC).", "r²SCAN+U single point with Berry-phase polarisation, 22 runs (36 atoms, 6×6×6 k-mesh, spin-polarised): 85 s to 9.3 min each on 16 vCPUs, summing to 94 min.", "HSE06 single point (36 atoms, 32 k-points, spin-polarised): 9.0 min on 16 vCPUs (Intel Xeon).", "HSE06 DFPT permittivity and Born charges with their ground state (36 atoms, 32 k-points, further k-points of its own for the field's response, spin-polarised): 22 min on 32 vCPUs (Intel Xeon).", "Together these used 51 vCPU-hours."]}}